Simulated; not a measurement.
{"film": "IrAl", "face": "IrAl(110)", "precursor": "Ir(CH2CHCH2)(CO)3", "co_reactants": ["Al(CH3)3", "H2"], "about": "A calculated cycle of thermal atomic layer deposition (ALD), in growth on one face of the film itself, so it says nothing of nucleation on another material. Its values are calculated, and use a measurement only where they say so. The precursor and the process may never have been tried, and volatility wasn't calculated. * marks an adsorbed species, (g) a gas and (s) a solid. Formulas show which atoms are joined, and no multiple bonds.", "caveat": "In rev-vdW-DF2's tests of this slab with Cl, CO and an adatom, a finer k-mesh than the energies' moved an energy of adsorption by up to 0.04 eV (2.2%), a wider cell (where the site was the same) by 0.02 eV (1.0%), and more held layers by 0.08 eV (4.1%), where the percentages are of those energies' mean size.", "series": ["Thermal ALD on IrAl(110) with Al(CH3)3 and then H2, in which the metal's precursor changes", "Thermal ALD on IrAl(110) from Ir(CH2CHCH2)(CO)3, in which the co-reactant changes", "Thermal ALD from Ir(CH2CHCH2)(CO)3 and Al(CH3)3 and then H2, in which the film or its face changes"], "conditions": "Ir(CH2CHCH2)(CO)3 at 10 Pa for 2 s, then Al(CH3)3 at 100 Pa for 10 s, then H2 at 100 Pa for 10 s, each followed by 5 s in vacuum. Single Al(CH3)3 units are in equilibrium with larger molecules, which are taken to land as such units with no barrier.", "method": {"slab": "The slab was cut from the crystal at rev-vdW-DF2's lattice (a = 3.006 Å), and is 6.5 Å thick, with its lowest 50% of atoms held and Al and Ir outermost. In rev-vdW-DF2 it had the lowest surface energy, by only 1 to 3%, of 8 endings of 5 low-index faces that aren't polar, each in its smallest cell, at chemical potentials midway between those of the film's equilibria with its two neighbouring solids.", "dft": "Plane-wave PAW DFT in our DFT code. Each adsorbed fragment and each step was calculated alone on a slab about 11 to 14 Å wide. Learned potentials proposed poses and paths, and rev-vdW-DF2 gave the structures and the adsorbates' harmonic vibrations. r²SCAN+rVV10, optB88-vdW and RPBE are single points on those. optB88-vdW is close kin to rev-vdW-DF2, so their agreement shows little. RPBE has no dispersion, and can leave a molecule unbound on those structures, which acts as a false barrier to its landing, so its kinetics means little for bulky precursors.", "network": "The steps were listed by rule: the loss of each ligand, the scissions of small fragments, chosen transfers of H and of ligands, and the ways to volatile products. A step outside that list may be faster. A metal complex or silane that any of our cycles doses is taken only in the pose in which it lands, even where a step makes it on the face. Some have a form that is lower by 0.2 to about 2 eV, so such a step can be far too slow. A larger ligand breaks down only by the one or two routes that a rough search with the learned potential PET-MAD found easiest, and takes H in one order. That choice matters: for one Ru precursor, adding other cycles' carbon fragments cut the growth 7 to 600 times, and the precursor's own deposition thousands of times. The co-reactant by itself runs on all this cycle's steps, which depend on the precursor's ligands, so its own deposit, and whether growth counts as self-limited, can differ greatly between cycles on one face.", "rates": "Harmonic transition-state theory, on the adsorbates' own modes less a saddle's lowest, with those under 50 cm⁻¹ raised to that, and ideal gases with their full entropy. There's no tunnelling, and equivalent paths count once. Diffusion and a molecule's landing in its adsorbed state are assumed to have no barrier. An atom joins or leaves a solid, with no barrier, as a bare adatom. On a flat face a lone one usually lies well above the solid, so the last ligand may leave more easily at a real step or island. A metal atom can also do so with one of the face's O, as at a kink, and in a further run with one halogen. Either can give etching, which may or may not be real. Where DFT's layers of a compound film's own elements, or of Al or Zn, gather into islands, atoms also pass straight between those and the solids, which can speed etching as well as growth, though a step's values are a lone adatom's. Other atoms first have to leave theirs.", "simulation": "Our own mean-field rate equations, with 15 sites a nm² and nothing fitted to measurements, ran from the clean face for up to 100 cycles. Residues can go on building up for thousands, so even a growth that isn't marked as still changing may later fall, or stop. By-products never return, one with a metal, Si or B but no C or H leaves no faster than its vapour pressure in that functional allows (where it isn't also a reactant, and the calculated solids and 100 Pa of O2 can make it up; RPBE's is often many powers of ten above the others', and can give false etching), and the face keeps its structure. In a cycle, residues stay on top and block the face, and a solid that their chemical potentials favour is only noted. The precursor was also run by itself, on the steps that all its cycles on this face share, and once more with its metal's carbides, nitrides, oxides and phosphides free to grow and one atomic layer of the film within reach. Any carbon of its own can also become graphite, with no barrier, in a third such run, and in no other. In those three its own O, and its N except on a nitride, are crowded as its other fragments are. No other solid has a surface of its own, so the model can miss the growth of an oxide that ends a real window. The cycles ended sooner only where they repeated exactly, or were very slow to integrate. Any others are marked as still changing if their deposit varied by over 5% plus 0.005 atoms a nm² in the last 30, unless they swing. A swing's mean can depend on the time steps. The metal and each calculated compound of the film's two elements can grow, with no barrier to nucleation or to mixing, though a bare metal atom reaches a compound only through its pure solid, and one atomic layer of the earlier film can react in each cycle, or in the whole of a reactant's run by itself. Many windows rest on that depth. Bare foreign adatoms that are under 1e-20 a site name no solid, unless the face also holds islands of them, or bare carbon chains.", "crowding": "A fragment's binding weakens as in DFT's layers of it, or of one with the same two or more atoms other than H, and steeply beyond the densest, which a small cell can make too sharp for a large ligand. Any other, and NH3, is raised by the layer's spreading pressure times its van der Waals footprint, and if it's volatile by at most its binding. Any attraction in DFT's layers is left out, unless single atoms gather into islands. A gas with a calculated vapour pressure counts as volatile above 1e-4 Pa, a sharp switch that can itself start or stop the growth. Only this cycle's own layers lend their curves, so another cycle on this face may crowd the same fragment differently. A molecule that may lie on top of the layer takes almost no room, so one that evaporates slowly can pile up past a layer. A metal complex's saddle is raised as its reactants are, and any other by the mean of its two sides. There are no hydrogen bonds between unlike species, so NH3 and H2O are hindered too much. In 5678 of our rev-vdW-DF2 calculations of a fragment or a saddle in a layer of another, made after this rule was chosen, the mean rise was 0.52 eV, and 0.80 eV by this rule, whose mean error was 0.50 eV (77% of the rises' mean size). 40% of those layers were of O, CO, Cl or F, and 75% on pure metals. A full layer can jam, since a step's products need their whole size in it, which can give a false lack of growth. Growth can be very sensitive to those sizes: making one residue 7% smaller cut one cycle's a hundredfold, and giving fragments that differ only in H their own sizes, in place of one, moved some onsets by over 200 K, in several functionals alike. The model also assumes that H crowds only H, that bare metal atoms crowd only each other, that a co-reactant's own O, N, halogen, Si, B, Al or Zn species crowd only each other (but for O beside a halide or oxide precursor), and that all the rest crowd each other. In DFT's layers those groups do crowd each other. The assumption stands in for a real layer's defects and for reactions on top of it, so the groups' amounts can add up to more than a real face holds. One further run has a single group. Where a layer was calculated in two cells, and its lone fragment binds more strongly in the wider one than in the narrower, that gain is left out, as is any smaller repulsion."}, "checks_against_measurements": ["This model missed our pass mark against published processes (70% of each outcome right, and temperatures within 50 K, better than guessing their median and 75% in order). So did an earlier version, whose cases guided its changes. It ran at its own doses, on flat faces, and is fitted to no case, but wasn't built blind to any. Growth counted, self-limited or not, at any temperature that the paper tried, unless one foreign solid stayed favoured. The figures are rev-vdW-DF2's. Its new cases are too few for a pass. Of 6 processes that grew the metal, it grew it in 3, but all of those are just old cases with one more dose. In 6 that grew an oxide or a nitride, it grew no metal, but nothing else either. For 7 precursors, its temperatures of decomposition were a mean 219 K from the published ones (42% of the absolute temperature; +162 K with its sign), or 120 K (23%; +40 K) if their carbon can become graphite, against 85 K for guessing their median. Many of the published ones are only upper bounds, and one is disputed. On the old cases, which are no test of the changes, it grew the metal in 19 of the 24 that did (RPBE in 4, and rev-vdW-DF2 in 2 if every adsorbate crowds every other), and wrongly in 3 of the 11 that didn't. It was off by 78 K (16%; +58 K) in 18 lowest reported temperatures of growth, against 47 K for guessing, and by 267 K (50%; +255 K) in 8 of decomposition, or 126 K (24%; +37 K) with graphite, against 86 K. Temperatures outside 50 to 650 °C count as those ends, and without graphite 9 of the 15 precursors didn't decompose below 650 °C. Most of the processes that grew the metal burn the ligands of Ru, Rh or Ir, and none confirms the model's growth from a chloride, or of a silicide or an aluminide.", "Against the tabulated enthalpies of 26 whole reactions of 12 precursors (halides, carbonyls and RuO₄), for each molecule of precursor, the mean absolute error was 1.57 eV (47% of the mean size) in rev-vdW-DF2, 1.59 (47%) in r²SCAN+rVV10, 1.94 (57%) in optB88-vdW and 1.76 (52%) in RPBE. Every one was too far uphill in every method, so the methods' spread doesn't show this error. VASP repeated three of them in all but RPBE, and was a further 0.05 to 0.36 eV uphill (2% to 13% of the error). In rev-vdW-DF2, 93 differences between them of over 0.3 eV (5.1 on average) were 15% off, and 95% had the right sign. So rev-vdW-DF2 missed our pass mark (0.5 eV and 15%). For 3 that burn two precursors' ligands, the mean absolute error was 5.53 eV (8.9% of the mean size) in rev-vdW-DF2, 4.46 (7.1%) in r²SCAN+rVV10, 5.67 (9.1%) in optB88-vdW and 4.88 (7.8%) in RPBE. So rev-vdW-DF2 missed our pass mark (the same).", "Against 15 barriers of small molecules on Ru, Rh, Ir and NiAl, derived from measurements (three are those of functionals that match molecular beams, one of them RPBE), the mean absolute error was 0.41 eV (46% of the mean size) in rev-vdW-DF2, 0.50 (55%) in r²SCAN+rVV10, 0.35 (39%) in optB88-vdW and 0.16 (18%) in RPBE. On average rev-vdW-DF2 put the 7 from the gas 0.56 eV (77%) too low, the 5 splittings on the surface 0.29 eV (31%) too low and the 3 recombinations 0.28 eV (22%) too high. In rev-vdW-DF2, 29 differences between them of over 0.2 eV (0.87 on average) were 58% off, and 86% had the right sign. So rev-vdW-DF2 missed our pass mark (0.2 eV and 25%, with differences under 50% off and 85% right in sign). RPBE met it. Trends between faces are barely tested. No measured case had a halogen, a precursor or a large ligand, or was on Mo or a silicide.", "Against 9 binding energies of H, O and small molecules on Ru, Rh and Ir, derived from measurements, the mean absolute error was 0.33 eV (29% of the mean size) in rev-vdW-DF2, 0.49 (43%) in r²SCAN+rVV10, 0.33 (29%) in optB88-vdW and 0.29 (25%) in RPBE. In rev-vdW-DF2, all of them were too strong. RPBE's error is mostly that of NH₃ and two alkanes, which it binds too weakly or not at all. In rev-vdW-DF2, 7 differences between them of over 0.2 eV (0.61 on average) were 25% off, and 100% had the right sign. So rev-vdW-DF2 missed our pass mark (0.2 eV and 25%, with differences under 50% off and 85% right in sign). Trends between faces are barely tested. No measured case had a halogen, a precursor or a large ligand, or was on Mo or a compound."], "this_network": {"fragments": 62, "steps": {"with a saddle": 92, "with no saddle on their lowest proposed path": 1, "with an estimated top": 3}, "layers": 14}, "how_steps_are_given": "Each functional's list is the reaction energy and the barrier (electronic, in eV), and log10 of the rate constant per second at 200, 300 and 400 °C. All are for the bare face, and count from reactants that lie apart, so crowding changes them. A rate is the constant times each reactant's coverage, and a landing's is for one site at its dose's pressure. The bonds and the prefactor are rev-vdW-DF2's, and the prefactor goes with the electronic barrier at 300 °C. The lists of fastest steps rank only scissions, chosen transfers and desorption, and not additions or most other reverse steps, which may be faster.", "cycle": {"simulation": "rev-vdW-DF2's at 200 °C", "outcome": "self-limited growth, off the film's composition", "its last cycle's balance for each Ir atom, to two figures, without traces but with side reactions, which an endless supply of gas can make huge": "Ir(CH2CHCH2)(CO)3(g) + 0.48 H2(g) → 0.99 Ir(s) + CH3CHCH2(g) + 3 CO(g)", "route": "One closed route along that cycle's net flows, for one unit of Ir. Others run beside it, so its net reaction needn't be the balance. On balance this route takes up no Al(CH3)3.", "net": {"reaction": "Ir(CH2CHCH2)(CO)3(g) + 1/2 H2(g) → Ir(s) + CH3CHCH2(g) + 3 CO(g)", "electronic energy, and free energy at 200, 300 and 400 °C with each gas at 1 bar, in eV": {"rev-vdW-DF2": [1.38, -0.47, -0.84, -1.2], "r²SCAN+rVV10": [1.48, -0.37, -0.74, -1.1], "optB88-vdW": [1.31, -0.54, -0.91, -1.27], "RPBE": [1.27, -0.59, -0.96, -1.32]}, "agreement": "The functionals agree on the sign at 300 °C, where they differ by up to 0.22 eV, or 26% of its mean size.", "by_other_methods": {"about": "Enthalpy at 298 K, partly from measurement. The gases and the solid's free atoms are in each method, in Gaussians, with rev-vdW-DF2's vibrations. The atoms condense by their elements' measured enthalpies of sublimation (CRC Handbook, 2000), and a compound forms from its elements in rev-vdW-DF2. It has no spin–orbit coupling, whose lowering of a heavy atom would put deposition further downhill. No rate or simulation uses it. Against the tabulated enthalpies of 12 reductions of gaseous halides and oxides by H₂, the mean absolute error was 0.46 eV (20% of the mean size) in ωB97M-V, 0.55 (23%) in ωB97M(2) and 0.35 (15%) in CCSD(T). So ωB97M-V missed our pass mark (0.5 eV and 15%). On the 26 reactions by which the slabs' methods were checked, the mean absolute error was 0.72 eV (21% of the mean size) in ωB97M-V, 0.85 (25%) in ωB97M(2) and 0.32 (9.4%) in CCSD(T). On the 3 that burn ligands, the mean absolute error was 1.68 eV (2.7% of the mean size) in ωB97M-V, 1.68 (2.7%) in ωB97M(2) and 0.32 (2.1%) in CCSD(T) (on the 1 that gave a value). No scored case had Rh or Ir.", "enthalpy_at_25_°C_eV": {"CCSD(T)": 0.76, "ωB97M-V": 0.5, "ωB97M(2)": 1.4}}}, "doses": [{"dose": "Ir(CH2CHCH2)(CO)3", "sum": "Ir(CH2CHCH2)(CO)3(g) → Ir(s) + CHCHCH* + 3 CO(g) + H2(g)", "steps": [{"step": "Ir(CH2CHCH2)(CO)3(g) → Ir(CH2CHCH2)(CO)3*", "rev-vdW-DF2": [-3.61, 0.0, 3.7, 3.6, 3.6], "r²SCAN+rVV10": [-4.06, 0.0, 3.7, 3.6, 3.6], "optB88-vdW": [-3.5, 0.0, 3.7, 3.6, 3.6], "RPBE": [-1.69, 0.0, 3.7, 3.6, 3.6]}, {"step": "Ir(CH2CHCH2)(CO)3* → Ir(CH2CHCH2)(CO)2* + CO*", "rev-vdW-DF2": [-0.88, 0.51, 7.7, 8.6, 9.2], "r²SCAN+rVV10": [-1.01, 0.5, 7.8, 8.7, 9.3], "optB88-vdW": [-0.86, 0.53, 7.5, 8.4, 9.1], "RPBE": [-1.22, 0.48, 8.0, 8.9, 9.4], "bonds_at_the_saddle": "Ir–C 2.60 Å", "log10_prefactor": 13.1}, {"step": "Ir(CH2CHCH2)(CO)2* → Ir(CH2CHCH2)(CO)* + CO*", "rev-vdW-DF2": [-0.48, 0.27, 9.9, 10.4, 10.7], "r²SCAN+rVV10": [-0.53, 0.26, 10.0, 10.5, 10.9], "optB88-vdW": [-0.49, 0.24, 10.2, 10.6, 11.0], "RPBE": [-0.58, 0.2, 10.6, 11.0, 11.3], "bonds_at_the_saddle": "Ir–C 2.84 Å", "log10_prefactor": 12.8}, {"step": "Ir(CH2CHCH2)(CO)* → Ir(CH2CHCH2)* + CO*", "rev-vdW-DF2": [0.01, 0.61, 6.0, 7.1, 7.9], "r²SCAN+rVV10": [-0.04, 0.68, 5.2, 6.5, 7.4], "optB88-vdW": [0.0, 0.57, 6.4, 7.5, 8.2], "RPBE": [-0.13, 0.59, 6.3, 7.3, 8.1], "bonds_at_the_saddle": "Ir–C 2.41 Å", "log10_prefactor": 12.5}, {"step": "Ir(CH2CHCH2)* → Ir(CH2CHCH)* + H*", "rev-vdW-DF2": [-0.11, 0.74, 6.0, 7.1, 7.9], "r²SCAN+rVV10": [-0.18, 0.72, 6.2, 7.3, 8.1], "optB88-vdW": [0.01, 0.89, 4.3, 5.8, 6.8], "RPBE": [0.09, 0.93, 4.0, 5.5, 6.5], "bonds_at_the_saddle": "C–H 1.61 Å", "log10_prefactor": 13.6}, {"step": "Ir(CH2CHCH)* → Ir* + CH2CHCH*", "rev-vdW-DF2": [0.93, 1.24, 0.3, 2.6, 4.2], "r²SCAN+rVV10": [1.03, 1.31, -0.4, 2.0, 3.7], "optB88-vdW": [0.86, 1.24, 0.3, 2.6, 4.2], "RPBE": [1.03, 1.46, -2.0, 0.7, 2.6], "bonds_at_the_saddle": "Ir–C 3.00 Å", "log10_prefactor": 13.5}, {"step": "CH2CHCH* → CHCHCH* + H*", "rev-vdW-DF2": [-0.42, 0.36, 10.5, 11.0, 11.4], "r²SCAN+rVV10": [-0.5, 0.29, 11.3, 11.7, 11.9], "optB88-vdW": [-0.4, 0.44, 9.7, 10.3, 10.8], "RPBE": [-0.44, 0.38, 10.3, 10.9, 11.2], "bonds_at_the_saddle": "C–H 1.51 Å", "log10_prefactor": 14.2}, {"step": "CO* → CO(g)", "times": "3", "rev-vdW-DF2": [2.19, 2.19, -6.7, -2.8, -0.1], "r²SCAN+rVV10": [2.42, 2.42, -9.0, -4.7, -1.7], "optB88-vdW": [2.11, 2.11, -5.8, -2.0, 0.6], "RPBE": [1.85, 1.85, -3.1, 0.2, 2.5], "log10_prefactor": 16.5}, {"step": "2 H* → H2*, with no saddle by assumption", "note": "Many starts of H2* fell apart as they relaxed on the learned potential PET-MAD, so the simulation lets it split and rejoin with no saddle, beside any path that has one. DFT didn't test that.", "reaction_energy_eV": {"rev-vdW-DF2": 1.2, "r²SCAN+rVV10": 1.43, "optB88-vdW": 1.09, "RPBE": 1.04}}, {"step": "H2* → H2(g)", "rev-vdW-DF2": [0.04, 0.04, 11.7, 11.6, 11.5], "r²SCAN+rVV10": [0.04, 0.04, 11.7, 11.6, 11.5], "optB88-vdW": [0.06, 0.06, 11.5, 11.5, 11.4], "RPBE": [-0.01, 0.0, 12.2, 12.0, 11.9], "log10_prefactor": 11.9}, {"step": "Ir* → Ir(s)", "reaction_energy_eV": {"rev-vdW-DF2": -1.71, "r²SCAN+rVV10": -1.82, "optB88-vdW": -1.55, "RPBE": -1.53}}]}, {"dose": "H2", "sum": "CHCHCH* + 3/2 H2(g) → CH3CHCH2(g)", "steps": [{"step": "H2(g) → H2*", "times": "3/2", "rev-vdW-DF2": [-0.04, 0.0, 5.8, 5.7, 5.7], "r²SCAN+rVV10": [-0.04, 0.0, 5.8, 5.7, 5.7], "optB88-vdW": [-0.06, 0.0, 5.8, 5.7, 5.7], "RPBE": [0.01, 0.01, 5.8, 5.7, 5.7]}, {"step": "H2* → 2 H*, with no saddle by assumption", "times": "3/2", "note": "Many starts of H2* fell apart as they relaxed on the learned potential PET-MAD, so the simulation lets it split and rejoin with no saddle, beside any path that has one. DFT didn't test that.", "reaction_energy_eV": {"rev-vdW-DF2": -1.2, "r²SCAN+rVV10": -1.43, "optB88-vdW": -1.09, "RPBE": -1.04}}, {"step": "CHCHCH* + H* → CH2CHCH*", "rev-vdW-DF2": [0.42, 0.79, 4.3, 5.8, 6.8], "r²SCAN+rVV10": [0.5, 0.79, 4.3, 5.8, 6.8], "optB88-vdW": [0.4, 0.84, 3.8, 5.3, 6.4], "RPBE": [0.44, 0.82, 3.9, 5.5, 6.5], "bonds_at_the_saddle": "C–H 1.51 Å", "log10_prefactor": 12.7}, {"step": "CH2CHCH* + H* → CH2CHCH2*", "rev-vdW-DF2": [-0.25, 0.65, 5.6, 6.8, 7.7], "r²SCAN+rVV10": [-0.22, 0.66, 5.5, 6.7, 7.6], "optB88-vdW": [-0.27, 0.68, 5.3, 6.6, 7.5], "RPBE": [-0.29, 0.64, 5.7, 6.9, 7.8], "bonds_at_the_saddle": "C–H 1.45 Å", "log10_prefactor": 12.5}, {"step": "CH2CHCH2* + H* → CH3CHCH2*", "rev-vdW-DF2": [0.26, 0.94, 2.3, 4.1, 5.3], "r²SCAN+rVV10": [0.3, 0.94, 2.4, 4.1, 5.4], "optB88-vdW": [0.18, 0.99, 1.9, 3.7, 5.0], "RPBE": [0.11, 0.94, 2.4, 4.1, 5.4], "bonds_at_the_saddle": "C–H 1.48 Å", "log10_prefactor": 12.4}, {"step": "CH3CHCH2* → CH3CHCH2(g)", "rev-vdW-DF2": [1.27, 1.27, 4.7, 6.9, 8.4], "r²SCAN+rVV10": [1.5, 1.5, 2.2, 4.8, 6.6], "optB88-vdW": [1.19, 1.19, 5.5, 7.6, 9.0], "RPBE": [0.43, 0.43, 13.0, 13.1, 13.1], "log10_prefactor": 18.0}]}]}, "competing_reactions": {"fastest_steps_of_each_reactant_and_ligand": {"Ir(CH2CHCH2)(CO)3*": [{"step": "Ir(CH2CHCH2)(CO)3* → Ir(CO)3* + CH2CHCH2*", "rev-vdW-DF2": [-0.46, 0.47, 9.1, 10.0, 10.6], "r²SCAN+rVV10": [-0.47, 0.56, 8.2, 9.2, 9.9], "optB88-vdW": [-0.42, 0.36, 10.3, 10.9, 11.4], "RPBE": [-0.65, 0.27, 11.2, 11.7, 12.1], "bonds_at_the_saddle": "Ir–C 3.47 Å", "log10_prefactor": 14.1}, {"step": "Ir(CH2CHCH2)(CO)3* → Ir(CH2CHCH2)(CO)2* + CO*", "values": "as above"}, {"step": "Ir(CH2CHCH2)(CO)3* + H* → Ir(CO)3* + CH3CHCH2*", "note": "Its top isn't a converged saddle, but is held where a learned potential's was.", "rev-vdW-DF2": [-0.2, 0.77, 5.9, 7.2, 8.2], "r²SCAN+rVV10": [-0.17, 0.87, 4.8, 6.3, 7.4], "optB88-vdW": [-0.24, 0.71, 6.6, 7.8, 8.7], "RPBE": [-0.54, 0.64, 7.3, 8.4, 9.2], "log10_prefactor": 14.0}, {"step": "Ir(CH2CHCH2)(CO)3* → Ir(CH2CHCH2)(CO)3(g)", "rev-vdW-DF2": [3.61, 3.61, -17.9, -11.3, -6.7], "r²SCAN+rVV10": [4.06, 4.06, -22.7, -15.3, -10.1], "optB88-vdW": [3.5, 3.5, -16.7, -10.3, -5.9], "RPBE": [1.69, 1.69, 2.6, 5.6, 7.7], "log10_prefactor": 20.4}], "Al(CH3)3*": [{"step": "Al(CH3)3* → Al(CH3)2* + CH3*", "note": "Its lowest proposed path had no saddle. Any further barrier is the height of a pose on that path over the lowest one.", "rev-vdW-DF2": [-0.26, 0.0, 13.0, 13.1, 13.1], "r²SCAN+rVV10": [-0.34, 0.0, 13.0, 13.1, 13.1], "optB88-vdW": [-0.17, 0.0, 13.0, 13.1, 13.1], "RPBE": [-0.28, 0.0, 13.0, 13.1, 13.1], "log10_prefactor": 13.1}, {"step": "Al(CH3)3* → Al(CH3)3(g)", "rev-vdW-DF2": [1.81, 1.81, -1.0, 2.1, 4.3], "r²SCAN+rVV10": [2.07, 2.07, -3.7, -0.1, 2.4], "optB88-vdW": [1.77, 1.77, -0.5, 2.5, 4.7], "RPBE": [0.77, 0.77, 10.0, 11.3, 12.1], "log10_prefactor": 18.1}], "H2*": [{"step": "H2* → 2 H*, with no saddle by assumption", "values": "as above"}, {"step": "H2* → H2(g)", "values": "as above"}, {"step": "H2* → 2 H*", "rev-vdW-DF2": [-1.2, 0.11, 10.2, 10.4, 10.5], "r²SCAN+rVV10": [-1.43, 0.03, 11.0, 11.0, 11.1], "optB88-vdW": [-1.09, 0.13, 10.0, 10.2, 10.3], "RPBE": [-1.04, 0.21, 9.1, 9.5, 9.8], "bonds_at_the_saddle": "H–H 0.77 Å", "log10_prefactor": 11.3}], "CH2CHCH2*": [{"step": "CH2CHCH2* → CH2CHCH* + H*", "rev-vdW-DF2": [0.25, 0.9, 4.9, 6.3, 7.4], "r²SCAN+rVV10": [0.22, 0.88, 5.1, 6.5, 7.5], "optB88-vdW": [0.27, 0.94, 4.4, 6.0, 7.1], "RPBE": [0.29, 0.93, 4.6, 6.1, 7.2], "bonds_at_the_saddle": "C–H 1.45 Å", "log10_prefactor": 14.3}], "CO*": [{"step": "CO* → CO(g)", "values": "as above"}, {"step": "CO* → C* + O*", "rev-vdW-DF2": [1.5, 2.81, -17.1, -12.0, -8.4], "r²SCAN+rVV10": [1.54, 3.0, -19.1, -13.7, -9.8], "optB88-vdW": [1.4, 2.82, -17.2, -12.1, -8.5], "RPBE": [2.09, 3.19, -21.1, -15.4, -11.3], "bonds_at_the_saddle": "C–O 1.79 Å", "log10_prefactor": 12.7}], "CH3*": [{"step": "CH3* → CH2* + H*", "rev-vdW-DF2": [-0.05, 0.48, 8.1, 8.8, 9.3], "r²SCAN+rVV10": [-0.17, 0.39, 9.1, 9.6, 10.0], "optB88-vdW": [0.07, 0.62, 6.6, 7.6, 8.2], "RPBE": [0.08, 0.59, 7.0, 7.8, 8.5], "bonds_at_the_saddle": "C–H 1.55 Å", "log10_prefactor": 13.0}, {"step": "CH3* → CH3(g)", "rev-vdW-DF2": [2.04, 2.04, -4.9, -1.3, 1.1], "r²SCAN+rVV10": [1.93, 1.93, -3.6, -0.3, 2.0], "optB88-vdW": [1.99, 1.99, -4.3, -0.9, 1.5], "RPBE": [1.58, 1.58, 0.1, 2.8, 4.6], "log10_prefactor": 16.6}]}, "the_precursor_alone": {"about": "One dose and purge of the precursor on the clean face at 400 °C, in rev-vdW-DF2's simulation.", "gases_given_off_less_taken_up_per_nm2": {"CO(g)": 67, "C2H2(g)": 28, "H2(g)": 28, "Ir(CH2CHCH2)(CO)3(g)": -22, "CH3CHCH2(g)": 0.038}, "left_on_each_nm2": {"C2*": 5.6, "Ir*": 0.068}, "one_of_its_routes": "Ir(CH2CHCH2)(CO)3(g) → Ir(s) + 3/2 C2H2(g) + 3 CO(g) + H2(g)", "steps": [{"step": "Ir(CH2CHCH2)(CO)3(g) → Ir(CH2CHCH2)(CO)3*", "values": "as above"}, {"step": "Ir(CH2CHCH2)(CO)3* → Ir(CO)3* + CH2CHCH2*", "values": "as above"}, {"step": "Ir(CO)3* → Ir(CO)2* + CO*", "rev-vdW-DF2": [-0.51, 0.12, 11.4, 11.6, 11.8], "r²SCAN+rVV10": [-0.62, 0.09, 11.7, 11.9, 12.0], "optB88-vdW": [-0.56, 0.11, 11.5, 11.7, 11.9], "RPBE": [-0.68, 0.1, 11.6, 11.8, 12.0], "bonds_at_the_saddle": "Ir–C 2.55 Å", "log10_prefactor": 12.7}, {"step": "Ir(CO)2* → Ir(CO)* + CO*", "rev-vdW-DF2": [0.03, 0.57, 6.6, 7.6, 8.3], "r²SCAN+rVV10": [0.0, 0.54, 6.9, 7.8, 8.5], "optB88-vdW": [0.04, 0.63, 5.9, 7.1, 7.8], "RPBE": [0.02, 0.74, 4.8, 6.1, 7.0], "bonds_at_the_saddle": "Ir–C 2.59 Å", "log10_prefactor": 12.6}, {"step": "CH2CHCH2* → CH2CHCH* + H*", "values": "as above"}, {"step": "CH2CHCH* → CHCHCH* + H*", "values": "as above"}, {"step": "CHCHCH* → C2H2* + CH*", "rev-vdW-DF2": [0.21, 1.34, -0.8, 1.5, 3.2], "r²SCAN+rVV10": [0.02, 1.31, -0.5, 1.8, 3.4], "optB88-vdW": [0.35, 1.47, -2.3, 0.4, 2.2], "RPBE": [0.33, 1.5, -2.6, 0.1, 2.0], "bonds_at_the_saddle": "C–C 2.13 Å", "log10_prefactor": 13.3}, {"step": "Ir(CO)* → Ir* + CO*", "rev-vdW-DF2": [0.16, 0.66, 5.6, 6.8, 7.7], "r²SCAN+rVV10": [0.14, 0.62, 6.0, 7.2, 8.0], "optB88-vdW": [0.18, 0.73, 4.9, 6.2, 7.2], "RPBE": [0.21, 0.85, 3.6, 5.1, 6.2], "bonds_at_the_saddle": "Ir–C 2.38 Å", "log10_prefactor": 12.6}, {"step": "CO* → CO(g)", "times": "3", "values": "as above"}, {"step": "2 CH* → C2H2*", "times": "1/2", "rev-vdW-DF2": [-1.17, 0.81, 3.3, 4.8, 5.9], "r²SCAN+rVV10": [-1.2, 0.86, 2.7, 4.4, 5.5], "optB88-vdW": [-1.25, 0.73, 4.1, 5.5, 6.5], "RPBE": [-1.05, 0.98, 1.5, 3.4, 4.7], "bonds_at_the_saddle": "C–C 2.18 Å", "log10_prefactor": 12.0}, {"step": "C2H2* → C2H2(g)", "times": "3/2", "rev-vdW-DF2": [2.75, 2.75, -11.4, -6.5, -3.0], "r²SCAN+rVV10": [3.1, 3.1, -15.1, -9.5, -5.6], "optB88-vdW": [2.6, 2.6, -9.8, -5.1, -1.8], "RPBE": [2.08, 2.08, -4.2, -0.5, 2.1], "log10_prefactor": 17.7}, {"step": "2 H* → H2*, with no saddle by assumption", "values": "as above"}, {"step": "H2* → H2(g)", "values": "as above"}, {"step": "Ir* → Ir(s)", "values": "as above"}]}, "by_thermodynamics": {"about": "Each reactant's most favourable overall reaction by itself or with the film, whatever its rate, among the calculated solids and this network's gases, by rev-vdW-DF2's free energy at 300 °C.", "Ir(CH2CHCH2)(CO)3": {"reaction": "2 IrAl(s) + Ir(CH2CHCH2)(CO)3(g) → Al2O3(s) + 3 Ir(s) + 19/4 C(s) + 5/4 CH4(g)", "electronic energy, and free energy at 200, 300 and 400 °C with each gas at 1 bar, in eV": {"rev-vdW-DF2": [-10.09, -9.28, -9.12, -8.95], "r²SCAN+rVV10": [-10.71, -9.9, -9.74, -9.56], "optB88-vdW": [-10.53, -9.72, -9.56, -9.38], "RPBE": [-6.9, -6.1, -5.93, -5.76]}, "agreement": "The functionals agree on the sign at 300 °C, where they differ by up to 3.81 eV, or 44% of its mean size."}, "Al(CH3)3": {"reaction": "1/2 IrAl(s) + Al(CH3)3(g) → 1/2 IrAl3(s) + 3/4 C(s) + 9/4 CH4(g)", "electronic energy, and free energy at 200, 300 and 400 °C with each gas at 1 bar, in eV": {"rev-vdW-DF2": [-1.64, -1.99, -2.07, -2.14], "r²SCAN+rVV10": [-1.73, -2.08, -2.16, -2.23], "optB88-vdW": [-1.52, -1.87, -1.94, -2.01], "RPBE": [-1.53, -1.87, -1.95, -2.02]}, "agreement": "The functionals agree on the sign at 300 °C, where they differ by up to 0.22 eV, or 11% of its mean size."}, "H2": "none"}, "decomposition_in_the_gas": {"method": "Single points in Gaussian bases in our DFT code, on PBE0-D3(BJ) structures, for the single steps that a search with the learned potential OrbMol-v2 found likeliest. Saddles have transition-state theory's rates, and bonds that break without one a ceiling, from rejoining at every collision. The rates are for 10 Pa of the vapour in 100 Pa of N2, and are forward ones alone, so less is lost where the products rejoin. Surfaces, chains and routes of several steps aren't counted, and can be far faster. Against 5 measured rates of silanes' and aluminium alkyls' eliminations at high pressure, the rates were off by a mean factor of 18.1 in ωB97M-V, 19.8 in PBE0-D3(BJ) and 86.0 in r²SCAN-D4. As free-energy barriers, in ωB97M-V, 8 differences between them of over 0.2 eV (0.68 on average) were 29% off, and 100% had the right sign. So ωB97M-V missed our pass mark (tenfold, with differences under 50% off and 85% right in sign). No transition metal's rate was checked, nor the slowing at low pressure. These rates aren't in the simulation.", "Ir(CH2CHCH2)(CO)3": {"fastest_at_400_°C": "Ir(CH2CHCH2)(CO)3 → Ir(CH2CHCH2)(CO)2 + CO", "log10 of a ceiling on the calculated channels' forward rate per second at 200, 300 and 400 °C": {"ωB97M-V": [6.3, 6.6, 6.7], "PBE0-D3(BJ)": [5.6, 6.2, 6.6], "r²SCAN-D4": [5.3, 6.1, 6.5], "ωB97M(2)": [5.9, 6.4, 6.7], "CCSD(T)": [6.3, 6.7, 6.7]}}, "Al(CH3)3": {"fastest_at_400_°C": "Al(CH3)3 → Al(CH3)2 + CH3", "log10 of a ceiling on the calculated channels' forward rate per second at 200, 300 and 400 °C": {"ωB97M-V": [-21.6, -14.8, -9.9], "PBE0-D3(BJ)": [-18.9, -12.6, -8.1], "r²SCAN-D4": [-17.6, -11.4, -7.1], "ωB97M(2)": [-21.1, -14.3, -9.6], "CCSD(T)": [-20.3, -13.7, -9.0]}}, "H2": {"fastest_at_400_°C": "H2 → 2 H", "log10 of a ceiling on the calculated channels' forward rate per second at 200, 300 and 400 °C": {"ωB97M-V": [-39.8, -31.6, -25.8], "PBE0-D3(BJ)": [-38.0, -30.1, -24.5], "r²SCAN-D4": [-39.4, -31.3, -25.6], "ωB97M(2)": [-39.8, -31.6, -25.8], "CCSD(T)": [-40.2, -31.9, -26.1]}}}}, "simulated_growth": {"about": "Simulated every 25 °C. Growth is the metal's atoms a nm² in the last cycle, and counts from 0.15. It's unlimited, as in chemical vapour deposition, if it's over 30 or if a dose of the precursor by itself still deposits over a quarter as much after 200 to 1,900 s of it, on the shared steps, which lack any traps or routes that this cycle's add. That deposit may then still be changing, by tenfold or more. What one reactant deposits otherwise is named at about that share, and etching is a net loss of the metal. Such rates assume an endless supply of gas. Self-limited growth needn't be saturated, since the cycle may clear the residues that stop a reactant by itself. A window is where growth is self-limited, the metal's share of the deposit is within 9 at.% of the film's, the precursor doesn't go on depositing with its residues, and no foreign solid is named. One is named only if it's favoured at the end of every dose (in unlimited growth, of the precursor's), among the elements and the incomplete set of compounds, nearly all binary, that were calculated. The face also has to hold over one atom a nm² of each of its foreign elements, even if only in whole ligands, so a solid may be favoured within a window too. Of several, the one that gains most for each of its atoms is named, though another may be more stable. Wherever growth passed those tests as self-limited, up to five cycles were also run with the precursor's dose 100 times as long, and likewise with that of any co-reactant with Al or Zn. The precursor's part of a deposit is its metal, and that co-reactant's is all the rest. Unless that part was then under 4.5 atoms a nm², or under 7.5 times the usual growth, whole runs followed with the dose 10 and 100 times as long, and one that swings gives its mean. A rise from one length to the next is steep if each usual dose's length adds over 0.15 atoms a nm², and over a quarter of the usual growth. Growth doesn't count as self-limited where that part passes 45 atoms a nm² (80 for the precursor on a metal, with a co-reactant of Si or B, or with one of Al or Zn where the precursor alone deposits under 0.15) with or after a steep rise, even if it then levels off. Where the hundredfold dose gave under 45, but over 13.5 and over 22.5 times the usual growth, a dose 1,000 times as long was run too, which counts only if its own rise is steep. All those runs start from the clean face, which a longer dose can poison sooner, so a rise can be missed. The amounts are given up to 400 °C, and not for the further runs. All four functionals put every checked deposition from a halide, a carbonyl or RuO4 too far uphill, by about half of its enthalpy's mean size, so a lack of growth, or etching, may be false even where they agree.", "doubt": "Any metal from the precursor by itself grows at this compound face's rates, though it would soon cover the face, so such growth may be false. At 375 to 400 °C in r²SCAN+rVV10; 400 °C in RPBE the deposit rises in step with the precursor's dose, though the precursor alone deposits almost nothing. That run has only the shared steps, and may crowd the precursor's own O, N or Si differently, so either result may be false. The precursor's carbon has no sink in the model's main runs, so any that stays shuts the face, and limits the growth by assumption. A lack of deposition by the precursor alone, or a window's upper end, is therefore no sign that it's stable. In the other limit, if its carbon can also become graphite with no barrier, which may be too easy, the precursor alone first goes on depositing at 275 °C in rev-vdW-DF2. Only bare C atoms and chains become graphite, so any other fragments can jam the face, and delay that by over 100 K. Growth counts as self-limited at 375 °C in optB88-vdW, but may not be saturated, since at up to 100 K less the deposit rises steeply with a longer dose. In rev-vdW-DF2 at 350 to 400 °C a dose converts or removes nearly all of the main solid in the one layer within reach, so with a deeper reach it might go on. Whether rev-vdW-DF2 has a window rests on which adsorbates are assumed to crowd each other.", "rev-vdW-DF2": {"°C": [100, 150, 200, 250, 300, 350, 400], "Ir in a cycle": [3.2, 4.0, 4.0, 6.1, 8.7, 25], "Al in a cycle": [0, 0, 0.041, 0.77, 6.3, 18, 130], "Ir from the precursor alone, with no sink for its carbon": [0.013, 0, 0, 0.018, 0.082, 0.068, 0.028], "Ir from the precursor alone, if its residues can form solids, and its carbon graphite, with no barrier": [0.013, 0, 0, 0.018, 4.1, 5.8, 23], "atoms from Al(CH3)3 alone, in one dose after a long exposure of the clean face": [0, 0, 0, 0.075, 1.4, 14, 100], "atoms a nm² in a cycle with longer doses of Al(CH3)3": {"300 °C": {"times as long": [1, 10, 100], "Ir": [6.1, 5.8, 5.8], "Al": [6.3, 12, 110]}}, "C left in broken ligands by its first dose": [1.1, 7.8, 12, 12, 12, 12, 11], "at_75_°C_where_the_cycles_give_no_growth": {"left_on_each_nm2": {"H*": 7.9, "Al(CH3)*": 6.1, "AlH(CH3)*": 0.78}, "most_limiting_step": "None was found within a few cycles, but making Ir(CH2CHCH2)(CO)3* + H* → Ir(CO)3* + CH3CHCH2* ten times faster both ways helps later. Over the last 20 of 200 more cycles the mean growth is 0.0093 with that haste, and 0.00062 without. No other step was followed so long."}}, "r²SCAN+rVV10": {"outcomes": {"50 °C": "no growth of IrAl", "75 to 100 °C": "no growth of IrAl, with solid Al2O3 favoured", "125 to 175 °C": "self-limited growth, off the film's composition, with solid Al2O3 favoured", "200 to 275 °C": "self-limited growth, off the film's composition", "300 to 350 °C": "self-limited growth", "375 °C": "growth; the deposit rises steeply with a longer dose of Ir(CH2CHCH2)(CO)3, to several layers", "400 °C": "growth, off the film's composition; the deposit rises steeply with a longer dose of Ir(CH2CHCH2)(CO)3, to several layers", "425 to 625 °C": "unlimited growth, off the film's composition, with solid C favoured", "650 °C": "unlimited growth, off the film's composition, with solid C favoured; the co-reactant by itself, from the clean face, goes on depositing its own metal"}, "°C": [100, 150, 200, 250, 300, 350, 400], "Ir in a cycle": [0, 3.1, 4.0, 4.2, 5.0, 7.1, 15], "Al in a cycle": [0, 0, 0.0059, 0.15, 5.0, 7.3, 8.5], "Ir from the precursor alone, with no sink for its carbon": [0, 0.012, 0, 0.0068, 0.14, 0.13], "Ir from the precursor alone, if its residues can form solids, and its carbon graphite, with no barrier": [0, 0.012, 0, 0.0068, 4.2, 5.1, 15], "atoms from Al(CH3)3 alone, in one dose after a long exposure of the clean face": [0, 0, 0, 0, 0, 0.17, 1.8], "atoms a nm² in a cycle with longer doses of Ir(CH2CHCH2)(CO)3": {"350 °C": {"times as long": [1, 10, 100], "Ir": [7.1, 15, 110], "Al": [7.3, 7.3, 7.3]}, "375 °C": {"times as long": [1, 10, 100], "Ir": [7.6, 40, 360], "Al": [7.5, 7.5, 7.5]}, "400 °C": {"times as long": [1, 10, 100], "Ir": [15, 120, 1100], "Al": [8.5, 8.5, 8.5]}}, "atoms a nm² in a cycle with longer doses of Al(CH3)3": {"400 °C": {"times as long": [1, 10, 100], "Ir": [15, 16, 16], "Al": [8.5, 21, 140]}}, "C left in broken ligands by its first dose": [3.4, 12, 12, 12, 12, 12], "at_100_°C_where_the_cycles_give_no_growth": {"left_on_each_nm2": {"H*": 13, "AlH(CH3)*": 5.4, "Al(CH3)*": 1.4}, "most_limiting_step": "CO* → CO(g), in the dose and purge of Ir(CH2CHCH2)(CO)3. Its barrier on the bare face is 2.42 eV. Made ten times faster both ways, it raises the growth a few cycles later from 0.00038 to 0.00068, the most of 11 tried that pile up no residue. Over the last 20 of 200 more cycles the mean growth is 0.0025 with that haste, and 0.00064 without."}}, "optB88-vdW": {"°C": [100, 150, 200, 250, 300, 350, 400], "Ir in a cycle": [4.0, 4.1, 4.8, 6.8, 11], "Al in a cycle": [0, 0, 0.028, 0.32, 4.8, 12, 32], "Ir from the precursor alone, with no sink for its carbon": [0.013, 0, 0, 0, 0.08, 0.12, 0], "Ir from the precursor alone, if its residues can form solids, and its carbon graphite, with no barrier": [0.013, 0, 0, 0, 0.083, 8.1], "atoms a nm² in a cycle with longer doses of Al(CH3)3": {"300 °C": {"times as long": [1, 10, 100], "Ir": [4.8, 4.6, 4.6], "Al": [4.8, 7.6, 59]}, "325 °C": {"times as long": [1, 10, 100], "Ir": [5.7, 5.7, 5.5], "Al": [6.5, 22, 65]}, "350 °C": {"times as long": [1, 10, 100], "Ir": [6.8, 6.8, 6.8], "Al": [12, 51, 51]}}, "atoms a nm² in a cycle with longer doses of Ir(CH2CHCH2)(CO)3": {"375 °C": {"times as long": [1, 10, 100], "Ir": [8.2, 16, 100], "Al": [30, 34, 34]}, "400 °C": {"times as long": [1, 10, 100], "Ir": [11, 41, 160], "Al": [32, 47, 80]}}, "earlier_cycles_that_did_grow_where_the_last_doesn't,_if_ten_or_more": {"100 °C": 12}, "C left in broken ligands by its first dose": [0.3, 6.4, 12, 12, 12, 10, 8.0], "at_100_°C_where_the_cycles_give_no_growth": {"most_limiting_step": "Ir(CH2CHCH2)(CO)* → Ir(CO)* + CH2CHCH2*, in the dose and purge of H2. Its barrier on the bare face is 1.12 eV. Made ten times faster both ways, it raises the growth a few cycles later from 0.1 to 0.67, the most of 12 tried that pile up no residue. Over the last 20 of 200 more cycles the mean growth is 0.61 with that haste, and 0.1 without."}}, "RPBE": {"outcomes": {"50 to 150 °C": "no growth of IrAl", "175 to 300 °C": "self-limited growth, off the film's composition", "325 to 375 °C": "self-limited growth, off the film's composition, with solid C favoured", "400 to 425 °C": "growth, off the film's composition, with solid C favoured; the deposit rises steeply with a longer dose of Ir(CH2CHCH2)(CO)3, to several layers", "450 to 525 °C": "unlimited growth, off the film's composition, with solid C favoured", "550 to 600 °C": "unlimited growth, with solid C favoured", "625 °C": "growth, off the film's composition; the deposit rises steeply with a longer dose of Al(CH3)3, to several layers", "650 °C": "growth, off the film's composition; a dose converts or removes nearly all of the main solid within reach, so the amounts may depend on that assumed depth; the deposit rises steeply with a longer dose of Al(CH3)3, to several layers"}, "°C": [100, 150, 200, 250, 300, 350, 400], "Ir in a cycle": [0, 0.028, 3.9, 3.9, 4.2, 7.0], "Al in a cycle": [0, 0, 0, 0, 0.0088, 0.15, 1.8], "Ir from the precursor alone, with no sink for its carbon": [0.014, 0, 0.019, 0, 0.06, 0.89, 0], "Ir from the precursor alone, if its residues can form solids, and its carbon graphite, with no barrier": [0.014, 0, 0.019, 0, 0.06, 1.9, 7.1], "atoms a nm² in a cycle with longer doses of Ir(CH2CHCH2)(CO)3": {"375 °C": {"times as long": [1, 10, 100], "Ir": [4.8, 13, 90], "Al": [0.54, 0.76, 2.5]}, "400 °C": {"times as long": [1, 10, 100], "Ir": [7.0, 35, 280], "Al": [1.8, 2.4, 5.5]}}, "C left in broken ligands by its first dose": [12, 12, 12, 7.0, 2.0], "at_150_°C_where_the_cycles_give_no_growth": {"left_on_each_nm2": {"Al(CH3)*": 5.9}, "most_limiting_step": "Ir(CH2CHCH)* → Ir* + CH2CHCH*, in the dose and purge of Al(CH3)3. Its barrier on the bare face is 1.46 eV. Made ten times faster both ways, it raises the growth a few cycles later from 0.028 to 0.23, the most of 12 tried that pile up no residue. Over the last 20 of 200 more cycles the mean growth is 0.23 with that haste, and 0.028 without. It makes a bare adatom, which real growth may not need."}}, "rev-vdW-DF2, if every adsorbate crowds every other": {"50 to 100 °C": "no growth of IrAl", "125 to 300 °C": "self-limited growth, off the film's composition", "325 °C": "self-limited growth", "350 to 400 °C": "growth; the deposit rises steeply with a longer dose of Ir(CH2CHCH2)(CO)3, to several layers", "425 to 450 °C": "unlimited growth, with solid C favoured", "475 to 650 °C": "unlimited growth, off the film's composition, with solid C favoured"}}, "one_simulated_cycle": {"about": "Cycle 64 of rev-vdW-DF2's simulation at 200 °C, on each nm². Only the largest amounts are given.", "doses": [{"dose": "Ir(CH2CHCH2)(CO)3", "gases_given_off_less_taken_up": {"CO(g)": 12, "Ir(CH2CHCH2)(CO)3(g)": -4.0, "H2(g)": 4.0, "CH3CHCH2(g)": 0.016}, "left_after_its_purge": {"Al(CH3)*": 6.5, "CHCHCH*": 4.0, "H*": 0.14}, "change_in_solids": {"Ir(s)": 4.0}}, {"dose": "Al(CH3)3", "gases_given_off_less_taken_up": {"H2(g)": 0.12, "C2H2(g)": 0.043, "Al(CH3)3(g)": -0.041}, "left_after_its_purge": {"Al(CH3)*": 6.5, "CHCHCH*": 4.0, "H*": 0.065}, "change_in_solids": {}}, {"dose": "H2", "gases_given_off_less_taken_up": {"H2(g)": -6.0, "CH3CHCH2(g)": 4.0, "CH4(g)": 0.04}, "left_after_its_purge": {"Al(CH3)*": 6.5, "H*": 0.16}, "change_in_solids": {"IrAl(s)": 0.039, "Ir(s)": -0.039}}]}, "simulated_window_up_to_400_°C": {"rev-vdW-DF2": "none", "r²SCAN+rVV10": "300 to 350 °C", "optB88-vdW": "none", "RPBE": "none", "agreement": "The functionals disagree on whether there is one.", "rev-vdW-DF2, if every adsorbate crowds every other": "325 °C", "what the precursor's own deposition leaves of each window if its carbon can also become graphite with no barrier": {"r²SCAN+rVV10": "none"}, "self-limited growth, without the window's other conditions": {"rev-vdW-DF2": "100 to 300 °C", "r²SCAN+rVV10": "125 to 350 °C", "optB88-vdW": "125 to 300 and 375 °C", "RPBE": "175 to 375 °C"}}}